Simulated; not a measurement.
{"fragment": "CN", "formula": "CN", "face": "NiSi₂(111)", "about": "Part of a network of reactions for the thermal atomic layer deposition of NiSi2 on itself. The slab was cut from the crystal at rev-vdW-DF2's lattice (a = 5.437 Å), and is 10.9 Å thick, with its lowest 50% of atoms held and Si outermost. In rev-vdW-DF2 it had the lowest surface energy of 18 endings of 9 low-index faces that aren't polar, each in its smallest cell, at chemical potentials midway between those of the film's equilibria with its two neighbouring solids. In rev-vdW-DF2's tests of this slab with Cl, CO and an adatom, a finer k-mesh than the energies' moved an energy of adsorption by up to 0.02 eV (2.5%), a wider cell (where the site was the same) by 0.009 eV (1.1%), and more held layers by 0.01 eV (1.2%), where the percentages are of those energies' mean size.", "method": "Plane-wave PAW DFT. rev-vdW-DF2 made the structures and vibrations, from starts that learned potentials proposed, and r²SCAN+rVV10, optB88-vdW and RPBE are single points on those structures. optB88-vdW is close kin to rev-vdW-DF2, so their agreement shows little, and RPBE has no dispersion, so it binds large fragments too weakly. A star marks what is adsorbed. Each fragment is alone in its cell on a clean face, where a film that grows is crowded and rough. Energies are electronic, with no zero-point energy unless they say so. The slab is Ni36Si72, with its lowest 54 atoms held, in a cell of 1.15 nm² by 27.5 Å, with a dipole correction. Its k-mesh is 2×2 shifted for structures and 3×3 shifted for energies, which are extrapolated from a Gaussian smearing of 0.2 eV. Each energy had a search for lower electronic states. rev-vdW-DF2's also tested for a magnet, and the other methods have spin only where it found one. Free molecules and solids were relaxed in rev-vdW-DF2 too, in cells and meshes of their own, and each method has one cutoff for them and the slab. Atoms count as bonded within 1.22 times the sum of their covalent radii plus 0.1 Å, and hollows of different stacking aren't told apart. Wavenumbers are with the slab held still, so by the reduced mass the stretch of a bond to one of its atoms is too low, by up to about half where that atom is much the lighter.", "search": "The learned potential PET-MAD relaxed 40 starts, which were made by docking it at random sites. It then tried 16 changes to the lowest. Another learned potential relaxed 48 more starts. DFT relaxed 3 of the proposed structures.", "known_errors": ["Against 9 binding energies of H, O and small molecules on Ru, Rh and Ir, derived from measurements, the mean absolute error was 0.33 eV (29% of the mean size) in rev-vdW-DF2, 0.49 (43%) in r²SCAN+rVV10, 0.33 (29%) in optB88-vdW and 0.29 (25%) in RPBE. In rev-vdW-DF2, all of them were too strong. RPBE's error is mostly that of NH₃ and two alkanes, which it binds too weakly or not at all. In rev-vdW-DF2, 7 differences between them of over 0.2 eV (0.61 on average) were 25% off, and 100% had the right sign. So rev-vdW-DF2 missed our pass mark (0.2 eV and 25%, with differences under 50% off and 85% right in sign). Trends between faces are barely tested. No measured case had a halogen, a precursor or a large ligand, or was on Mo or a compound.", "A random 75 early fragments were searched again, about three times as hard and from another seed. In rev-vdW-DF2 that found a state over 0.1 eV lower (3% of a mean formation energy) in 6 of them, by at most 0.8 eV. The larger ones among them had had about 50 to 65 starts on PET-MAD, where later ones have 112."], "formation_energy_eV": {"reaction": "CH4(g) + NH3(g) → CN* + 3.5 H2(g)", "rev-vdW-DF2": 2.59, "r²SCAN+rVV10": 2.86, "optB88-vdW": 2.41, "RPBE": 2.82, "range": "0.45 eV, 17% of their mean size (0.45 eV without RPBE)", "signs": "agree"}, "in_rev-vdW-DF2": {"bonded": "C to 1 Si", "bonds_to_the_slab_Å": {"C1–Si(s)": [1.85]}, "own_bonds_Å": {"C1–N2": 1.17}, "bader_charge_e": -0.84, "bader_charges_e": {"C1": 0.26, "N2": -1.1}, "work_function_eV": {"clean": 4.74, "with_it": 5.51}, "largest_move_of_a_slab_atom_Å": 0.04, "poses_and_their_eV_above_it_on_the_structures_mesh": [["C to 1 Si", 0.0], ["N to 1 Si", 0.24]], "structure_Å": "C1 0.00 0.00 1.85; N2 -0.02 0.01 3.01; Si(s) 0.03 -0.02 0.00"}, "run_times": ["a search for a fragment's poses with the learned potential PET-MAD (110 atoms): 268 s on 16 vCPUs (AMD EPYC).", "relaxations with a learned potential, and not DFT (110 atoms): 4 s on one shared H100.", "rev-vdW-DF2 relaxation of a slab, 4 runs (108 to 110 atoms): 33 to 146 s each on 16 vCPUs (AMD EPYC).", "rev-vdW-DF2 single point on a slab, with a search for lower electronic states, 3 runs (108 to 110 atoms): 26 to 305 s each on 16 vCPUs (AMD EPYC).", "r²SCAN+rVV10 single point on a slab, with a search for lower electronic states, 2 runs (108 to 110 atoms): 128 to 151 s each on 16 vCPUs (AMD EPYC).", "optB88-vdW single point on a slab, with a search for lower electronic states, 2 runs (108 to 110 atoms): 47 to 63 s each on 16 vCPUs (AMD EPYC).", "RPBE single point on a slab, with a search for lower electronic states, 2 runs (108 to 110 atoms): 45 to 47 s each on 16 vCPUs (AMD EPYC).", "rev-vdW-DF2 force constants of an adsorbate by finite differences in the DFT code (110 atoms): 302 s on 16 vCPUs (AMD EPYC)."]}